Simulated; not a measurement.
{"formula": "NaMnZr2F11", "space_group": "C2/m", "property": "band gap and magnetic moments under pressure", "method": {"name": "r²SCAN+U (U = 1.7 eV on Mn), from cells of slightly less and more volume with the shape and atoms relaxed, at 0 K", "program": "dft", "known_error": "In our tests of r²SCAN on nine mostly stiff crystals without moments, the gap's dE/d ln V was on average 1.0 eV from the measured one and its dE/dP 7 meV per GPa, though a soft crystal's error per GPa can be many times that, and those tests say nothing of a magnet's slopes."}, "notes": ["The remaining notes are on the crystal's structure and ground state.", "In our tests on five chlorides and bromides, the gap in r²SCAN with a U was up to 1.5 eV too narrow. We have tested no fluoride, whose gap may be several eV too narrow.", "r²SCAN+U can choose the wrong magnetic order, or give one to a crystal that really has none."], "caution": "Some of these results are doubtful; see the notes after them.", "structure": {"cell": {"a": 9.239, "b": 6.816, "c": 7.831, "beta": 116.27}, "sites": [["Na", "2a", 0, 0, 0], ["Mn", "2c", 0, 0, 0.5], ["Zr", "4i", 0.4983, 0, 0.7676], ["F", "2d", 0, 0.5, 0.5], ["F", "4g", 0, 0.3302, 0], ["F", "4i", 0.2544, 0, 0.6506], ["F", "4i", 0.2654, 0, 0.1063], ["F", "8j", 0.0118, 0.209, 0.3057]], "relaxed_in": "r²SCAN+U (U = 1.7 eV on Mn)", "starting_structure": "a measured one from the Crystallography Open Database"}, "values": {"gap_slope_with_pressure_meV_per_GPa": null, "gap_slope_with_log_volume_eV": null, "least_direct_gap_slope_with_log_volume_eV": null, "log_moment_slope_with_log_volume": null, "hydrostatic_bulk_modulus_GPa": null}, "ground_state": {"method": "r²SCAN+U", "program": "dft", "energy_above_hull_meV_per_atom": 1, "band_gap_eV": 4.37, "magnetic_order": "antiferromagnetic", "kind_of_order_is_decided_in_this_method": false}, "notes_on_the_results": {"notes": ["Under pressure the cell's shape doesn't follow smoothly, so the numbers that follow may be far off, and don't count as results. With 2% less and more volume (steps of 0.02 in ln V), and the shape and atoms relaxed, in the same magnetic order, the pressure changes by +0.58 and −1.48 GPa, which is a bulk modulus of 51.6 GPa. Each 1% of volume changes a by 0.31%, b by 0.41% and c by 0.17%, and the angles too. The r²SCAN+U gap changes by −66 meV when squeezed and by +102 meV when stretched. Those make no single slope. The squeezed side alone gives a dE/d ln V of 3.29 eV and the stretched side 5.10, and neither counts as a result. The least direct gap changes by −63 meV when squeezed and by +103 meV when stretched. Those make no single slope. The squeezed side alone gives a dE/d ln V of 3.16 eV and the stretched side 5.14, and neither counts as a result. The integral of the spin density's size, which is 0.33 μB per atom, changes by −0.01% when squeezed and by +0.02% when stretched, so d ln m/d ln V is 0.01.", "The remaining notes are on the crystal's structure and ground state.", "The magnetic order is undecided, since the lowest states are too close to rank with confidence.", "The gap depends on the order: in r²SCAN+U and on the same k-points, another state, with a net moment of 5.0 μB per formula unit, has a gap that is 0.13 eV narrower."]}, "run_times": {"this_property": ["r²SCAN+U relaxation in a fixed cell, 11 runs (30 atoms, 96 k-points, spin-polarised): from 61 s (4 steps) to 2.1 min (9 steps) on 16 vCPUs, summing to 16 min.", "r²SCAN+U single point with band energies, 3 runs (30 atoms, 96 k-points, spin-polarised): from 37 s to 43 s (both of those: bands at 46 k-points) on 16 vCPUs (AMD EPYC), summing to 2.0 min.", "Together these used 4.8 vCPU-hours."]}}